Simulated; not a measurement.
{"formula": "BeO", "space_group": "P6_3mc", "property": "relaxed structure and ground state", "method": {"name": "r²SCAN+D3", "program": "dft", "in_general": "The crystal is relaxed with density functional theory in a plane-wave PAW code, using r²SCAN+D3, with spin. That is r²SCAN, a meta-GGA functional, with the D3(BJ) correction for dispersion forces. DFT starts from a learned potential's guess (PET-MAD or PET-OMat) where that lies near the starting structure, and from the starting structure too where the guess goes far. A few collinear magnetic orders are tried wherever a moment survives, and the relaxation keeps the starting symmetry unless such an order lowers it. All this is at 0 K, for perfectly ordered crystals, without zero-point energy, spin–orbit coupling or a Hubbard U. D3 adds an attraction between pairs of atoms, whose strength goes by their elements and their numbers of neighbours. It is used with Becke–Johnson damping and without its three-body term. D4 has one, but its pair terms differ too, since they depend on charges and have other fitted numbers. In the binding between layers, chains or molecules, that difference outweighed the triples in about half of 38 crystals that we compared. For some elements the pairs' strength can change abruptly with the number of neighbours, which put steps of up to 75 meV per atom in the energies of their measured crystals as we scaled the cells. Such steps turned up with Cr, Mn, Fe, Co, Ni, Ge, Mo, Tc, Ru, Pd, In, Sn, W, Re, Tl and Pb, though seldom with some of them."}, "values": {"volume_Å3_per_atom": 6.77, "density_g_per_cm3": 3.07, "formation_energy_eV_per_atom": -2.995, "band_gap_eV": 8.67, "least_direct_gap_eV": 8.67, "magnetic_order": "none"}, "structure": {"cell": {"a": 2.681, "c": 4.354}, "sites": [["Be", "2b", "1/3", "2/3", 0], ["O", "2b", "1/3", "2/3", 0.3776]], "relaxed_in": "r²SCAN+D3", "starting_structure": "a measured one from the Crystallography Open Database", "before_relaxation": {"space_group": "P6_3mc", "cell": {"a": 2.698, "c": 4.38}, "sites": [["Be", "2b", "1/3", "2/3", 0], ["O", "2b", "1/3", "2/3", 0.378]]}}, "measured": ["Measured at an unlisted temperature: a = 2.698 Å and c = 4.380 Å (Wyckoff, Crystal Structures, volume 1, 1963; COD 9008861). The relaxed volume is 1.8% smaller. In the measured cell, the relaxed fractional coordinates put every atom within 0.01 Å of its measured place."], "notes_on_the_results": {"notes": ["Relaxed BeO: space group P6_3mc, 4 atoms in the primitive cell, 6.77 Å³ per atom, 3.07 g/cm³", "Neighbours: Be has 4 O at 1.64 Å [BeO₄ tetrahedron]. O has 4 Be at 1.64 Å. The shortest Be–Be distance is 2.67 Å.", "Formation energy: −2.995 eV per atom, from hcp Be (space group P6_3/mmc) and O₂ molecules.", "Magnetism: no moments survive from a start with parallel spins.", "Band gap (r²SCAN+D3): 8.67 eV, direct, at Γ."]}, "run_times": {"this_calculation": ["r²SCAN+D3 single point, 2 runs (4 atoms): 2 s (1,764 k-points) and 3 s (486 k-points, spin-polarised) on 4 vCPUs (Intel Xeon).", "r²SCAN+D3 relaxation (4 atoms, 486 k-points, 5 steps): 6 s on 4 vCPUs (Intel Xeon).", "r²SCAN+D3 single point with band energies, 2 runs (4 atoms, 486 k-points): 2 s (bands at 174 k-points) and 2 s (bands at 3 k-points) on 4 vCPUs (Intel Xeon).", "s-dftd3, D3 dispersion energies at several volumes (4 atoms): 1 s on 4 vCPUs (AMD EPYC).", "Together these used 64 vCPU-seconds."]}}